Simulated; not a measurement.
{"formula": "LiBaLuO3", "space_group": "Cmcm", "property": "relaxed structure and formation energy", "method": {"name": "r²SCAN", "program": "dft", "known_error": "On oxides and halides in our tests, it missed measured formation enthalpies by 0.07 eV per atom and volumes by 1% on average. Its competing phases and elements may have used any of our builds. Put on one zero, their energies agreed within 0.13 meV per atom in nine of ten, but about one magnetic run in fifty ended in another state."}, "notes": ["A learned potential took the relaxation's first steps, and DFT finished it. No distortion of lower symmetry was looked for, except any that an order of spins or orbitals brings, so the crystal may be unstable against one.", "The hull is built from a list of measured and predicted phases of these elements, in the same method. Most of those were relaxed by a learned potential and then loosely by DFT, which in a few left the potential's cell as it was.", "A label such as O1 counts that element's sites, in the structure's order.", "The formation energy is relative to bcc Li, bcc Ba, hcp Lu (ferromagnetic in r²SCAN, unlike the real metal; the moments lower that metal by about 25 meV per Lu atom) and O₂ molecules.", "Our list of phases has no other structure of this formula, so none was compared.", "The gap in r²SCAN is typically 20 to 30% too narrow, by our tests."], "values": {"formation_energy_eV_per_atom": -3.068, "energy_above_hull_meV_per_atom": 0, "cohesive_energy_eV_per_atom": 5.81, "band_gap_eV": 3.28, "gap_is_direct": false, "least_direct_gap_eV": 3.4, "density_g_per_cm3": 7.22, "volume_Å3_per_atom": 14.07, "magnetic_order": "none", "dimensions_of_bonding": 3, "is_polar": false, "nearest_neighbours_Å": {"Li–O": 1.88, "Lu–O": 2.22, "Ba–O": 2.75}, "neighbours": {"Li": "4 O (2 at 1.88 and 2 at 1.99 Å) [LiO₄ tetrahedron, angles 105 to 120°]", "Ba": "8 O (2 at 2.75, 4 at 2.86 and 2 at 3.00 Å) [1 more O at 3.62 Å]", "Lu": "6 O (2 at 2.22 and 4 at 2.26 Å) [LuO₆ octahedron, angles 81 to 99°]", "O1": "2 Li at 1.99 Å (120° apart), 2 Lu at 2.22 Å and 2 Ba at 2.75 Å", "O2": "1 Li at 1.88 Å, 2 Lu at 2.26 Å and 3 Ba (2 at 2.86 and 1 at 3.00 Å)"}, "shortest_distances_of_other_pairs_Å": {"Li–Lu": 2.76, "Li–Ba": 3.14, "Li–Li": 3.44, "Ba–Ba": 3.44, "Lu–Lu": 3.44, "Ba–Lu": 3.69}, "lowest_mixture_of_other_formulas": [{"formula": "Ba3Lu4O9", "space_group": "R3", "share_of_atoms": 0.667, "formation_energy_eV_per_atom": -3.486, "structure_is_from": "the Materials Project"}, {"formula": "Li2O", "space_group": "Fm-3m", "share_of_atoms": 0.25, "formation_energy_eV_per_atom": -1.982, "structure_is_from": "the Materials Project"}, {"formula": "BaO", "space_group": "Fm-3m", "share_of_atoms": 0.083, "formation_energy_eV_per_atom": -2.759, "structure_is_from": "the Materials Project"}], "energy_above_that_mixture_meV_per_atom": -19}, "structure": {"cell": {"a": 3.438, "b": 11.535, "c": 8.516}, "sites": [["Li", "4c", 0, 0.4668, 0.25], ["Ba", "4c", 0, 0.7391, 0.25], ["Lu", "4a", 0, 0, 0], ["O", "4c", 0, 0.0531, 0.25], ["O", "8f", 0, 0.381, 0.0619]], "relaxed_in": "r²SCAN", "before_relaxation": {"source": "a guess, made by putting other elements into another crystal's structure, and relaxing or resizing it with learned potentials", "space_group": "Cmcm", "cell": {"a": 3.444, "b": 11.502, "c": 8.496}, "sites": [["Li", "4c", 0, 0.4682, 0.25], ["Ba", "4c", 0, 0.7398, 0.25], ["Lu", "4a", 0, 0, 0], ["O", "4c", 0, 0.0524, 0.25], ["O", "8f", 0, 0.3806, 0.0619]]}}, "notes_on_the_results": {"notes": ["Through its 4 O, Li shares edges with 3 Ba and 4 Lu, and corners with 2 Li (Li–O–Li 120°) and 4 Ba. Through its 8 O, Ba shares faces with 2 Ba, edges with 3 Li, 4 Ba and 6 Lu, and corners with 4 Li and 4 Lu. Through its 6 O, Lu shares edges with 4 Li, 6 Ba and 2 Lu, and corners with 4 Ba and 2 Lu (Lu–O–Lu 148°).", "The relaxed crystal is itself among the listed phases, one built by analogy with a form of LiBaYO₃.", "No moments survive from a start with parallel spins.", "The band gap is indirect, from Γ to the zone-boundary point k = (0, 1, 0). The least direct gap lies at the zone-boundary point k = (0, 1, 0). Here k is in the reciprocal axes of the conventional cell."]}, "run_times": {"relaxation_and_ground_state": ["The learned potential PET-MAD, first guess at the structure, which DFT may not use (12 atoms): 11 s on 4 vCPUs (Intel Xeon).", "r²SCAN single point, 2 runs (12 atoms): 11 s (81 k-points, spin-polarised) and 13 s (288 k-points) on 4 vCPUs (AMD EPYC).", "r²SCAN relaxation (12 atoms, 81 k-points, 5 steps): 13 s on 4 vCPUs (Intel Xeon).", "r²SCAN single point with band energies, 2 runs (12 atoms, 81 k-points): 10 s (bands at 9 k-points) and 23 s (bands at 82 k-points) on 4 vCPUs (Intel Xeon).", "Together these used 5.4 vCPU-minutes."]}}